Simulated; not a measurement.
{"formula": "Ca2ScF7", "space_group": "P2_1/c", "property": "spin–orbit splittings at the band edges", "method": {"name": "r²SCAN with spin–orbit coupling", "program": "dft", "known_error": "In our tests on 11 semiconductors with no atom heavier than tellurium, r²SCAN's split-off energies were typically 5% under the measured ones (in Carrier and Wei, arXiv:cond-mat/0403409), while its gaps are usually too narrow, and its spin splittings have had only one test against measurement (Sakano et al., arXiv:1205.3005)."}, "notes": ["The bands, and so the gap, were made self-consistent with spin–orbit coupling, with no atom moved.", "The crystal has an inversion, which with time reversal keeps every level twofold, so no band's spins are split.", "Coordinates of k are in the reciprocal axes of the conventional cell.", "The remaining notes are on the crystal's structure and ground state.", "The gap of a halide in r²SCAN is typically 25 to 35% too narrow, by our tests."], "values": {"r²SCAN_gap_without_the_coupling_eV": 7.2, "r²SCAN_gap_with_the_coupling_eV": 7.2, "valence_top_at": "Γ", "conduction_bottom_at": "zone-boundary point k = (0.5, 0, 0)", "valence_spin_splitting_meV": 0, "valence_spin_splitting_coefficient_α_eV_Å": 0, "conduction_spin_splitting_meV": 0, "conduction_spin_splitting_coefficient_α_eV_Å": 0}, "structure": {"cell": {"a": 5.235, "b": 11.656, "c": 7.903, "beta": 90.52}, "sites": [["Ca", "4e", 0.2306, 0.0623, 0.324], ["Ca", "4e", 0.2319, 0.721, 0.4458], ["Sc", "4e", 0.2785, 0.1267, 0.7852], ["F", "4e", 0.0043, 0.2425, 0.307], ["F", "4e", 0.0076, 0.1042, 0.5838], ["F", "4e", 0.1891, 0.5413, 0.2953], ["F", "4e", 0.2088, 0.1429, 0.0365], ["F", "4e", 0.363, 0.5741, 0.6276], ["F", "4e", 0.4958, 0.2241, 0.2927], ["F", "4e", 0.4942, 0.1039, 0.5695]], "relaxed_in": "r²SCAN", "starting_structure": "a guess, made by putting other elements into another crystal's structure, and relaxing or resizing it with learned potentials"}, "ground_state": {"method": "r²SCAN", "program": "dft", "energy_above_hull_meV_per_atom": 7, "magnetic_order": "none"}, "notes_on_the_results": {"notes": ["Without the coupling, neither edge is a threefold level that lies clear of the other bands, so no split-off energy is given."]}, "run_times": {"this_property": ["r²SCAN+SOC single point with band energies (40 atoms, 24 k-points, with a search for the band edges over many further k-points): 38 s on 16 vCPUs (AMD EPYC)."]}}